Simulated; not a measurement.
{"formula": "BaSr3Ti4O12", "space_group": "I4mm", "property": "core-level binding energy in X-ray photoemission", "of": {"line": "O 1s"}, "method": {"name": "HSE06 without the valence electrons' spin–orbit coupling, with a core electron taken out of one atom in a supercell of 80 atoms, and the valence electrons relaxed (ΔSCF)", "program": "dft", "known_error": "In our tests without moments, this calculation in HSE06 missed 25 measured lines of B to Ti by 0.45 eV on average, mostly on the low side."}, "notes": ["The hole leaves the supercell charged. The DFT code adds 0.38 eV for its periodic images, with the electrons' permittivity of 5.3 to 5.6 that it gives in r²SCAN.", "Counted from the valence band's top, an energy tells as much of that top as of the atom's charge, and a spectrum that is counted from the Fermi level would lie higher.", "The sites of O are numbered as the structure lists them, and a value without a site is the mean over its atoms.", "The energies are the calculation's own, with no measured line to set their scale. In the supercell, the DFT code's search for a lower state of the electrons was off. Satellites, vibrations and surfaces are left out.", "The remaining notes are on the crystal's structure and ground state.", "The gap in r²SCAN is typically 20 to 30% too narrow, by our tests."], "values": {"binding_energy_from_the_valence_band_top_eV": 526.41, "binding_energy_from_the_valence_band_top_by_site_eV": {"O1": 526.48, "O2": 526.36, "O3": 526.39}, "counted_from": "the valence band's top"}, "structure": {"cell": {"a": 7.844, "c": 7.927}, "sites": [["Ba", "2a", 0, 0, 0.0004], ["Sr", "2a", 0, 0, 0.4955], ["Sr", "4b", 0, 0.5, 0.4962], ["Ti", "8c", 0.2497, 0.2497, 0.744], ["O", "8c", 0.2472, 0.2472, 0.5089], ["O", "8d", 0.2512, 0, 0.2589], ["O", "8d", 0.2527, 0, 0.7565]], "relaxed_in": "r²SCAN", "starting_structure": "an ordered model of a disordered alloy, made by putting other elements into a structure from the Materials Project or the Crystallography Open Database and relaxing it with the learned potential PET-OMat"}, "ground_state": {"method": "r²SCAN", "program": "dft", "energy_above_hull_meV_per_atom": 5, "magnetic_order": "none"}, "notes_on_the_results": {"notes": ["The same calculation in plain r²SCAN gives a mean of 527.76 eV. Part of that difference is the core's own, and alike in all of the element's crystals."]}, "run_times": {"this_property": ["HSE06 single point (20 atoms, 32 k-points): 24 s on 16 vCPUs (AMD EPYC).", "r²SCAN DFPT permittivity and Born charges with their ground state (20 atoms, 72 k-points, further k-points of its own for the field's response): 19 s on 16 vCPUs (AMD EPYC).", "pydefect, image-charge correction: 3 s on 4 vCPUs (AMD EPYC).", "HSE06 ΔSCF core-level binding energy from a ground state and a spin-polarised core-hole run, 3 runs (80 atoms, 2×2×2 k-mesh): 26 to 27 min each on 32 vCPUs (AMD EPYC), summing to 79 min.", "r²SCAN single point (20 atoms, 32 k-points): 9 s on 4 vCPUs (AMD EPYC).", "r²SCAN ΔSCF core-level binding energy from a ground state and a spin-polarised core-hole run, 3 runs (80 atoms, 2×2×2 k-mesh): 67 s to 3.5 min each on 16 vCPUs, summing to 6.0 min.", "Together these used 44 vCPU-hours."]}}